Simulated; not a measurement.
{"formula": "La5Sn2Sb", "space_group": "I4/mcm", "property": "Mössbauer parameters", "of": {"nucleus": "119Sn"}, "method": {"name": "r²SCAN", "program": "dft", "known_error": "In our tests its isomer shifts missed 27 measured ones by 0.12 mm/s on average, and its splittings were typically a quarter off, and too large for tin(II)."}, "notes": ["The parameters are for atoms at rest. Velocities are for the γ ray of 23.87 keV. The splitting has the sign of eQVzz, for the excited level's tabulated quadrupole moment Q of −132 mb (Stone, IAEA, INDC(NDS)-0833, 2021).", "The hyperfine field rests on the calculated magnetic order, leaves out its orbital and dipolar parts, and isn't given as a value. At Sb in Pd₂MnSb it was 15% too large (Phys. Rev. C 13, OSTI 7362589).", "The isomer shift is against CaSnO₃ or SnO₂, from the density at the nucleus by a straight line that is fitted to the measured shifts of 27 sites. How well it ranks similar crystals hasn't been tested.", "Spin–orbit coupling is left out, which can move the gradients at and beside Sn and Sb. In our tests it moved some heavy elements' by next to nothing, and Bi's in Bi₂Se₃ by over half.", "The gradients are those of the magnetic state, whose order, uneven filling of the orbitals or slight distortion can give a site a gradient or an asymmetry that the structure's symmetry forbids.", "Where the asymmetry is near 1, the signs and Vzz's axis say little.", "The remaining notes are on the crystal's structure and ground state.", "r²SCAN can give a metal moments that are too large, or that the real one lacks, and can choose the wrong order."], "structure": {"cell": {"a": 8.581, "c": 14.556}, "sites": [["La", "4c", 0, 0, 0], ["La", "16l", 0.1615, 0.6615, 0.1491], ["Sn", "8h", 0.3628, 0.8628, 0], ["Sb", "4a", 0, 0, 0.25]], "relaxed_in": "r²SCAN", "starting_structure": "a guess, made by putting other elements into a known structure and scaling its cell"}, "values": {"sites": {"Sn": {"isomer_shift_mm_per_s": 1.93, "quadrupole_splitting_mm_per_s": -1.07, "Vzz_1e21_V_per_m2": 11.7, "asymmetry": 0.83, "Vzz_axis": "at right angles to c (towards a neighbouring Sn)", "contact_hyperfine_field_T": null}}}, "ground_state": {"method": "r²SCAN", "program": "dft", "energy_above_hull_meV_per_atom": 40, "magnetic_order": "ferromagnetic"}, "notes_on_the_results": {"notes": ["At Sn the calculation gives a contact hyperfine field of −2.2 T, counted as positive along the crystal's net spin moment.", "By Löwdin's projections, Sn's valence shell holds 1.36 s and 3.02 p electrons, of which the p orbital along the axis of Vzz holds 0.88 electrons, and the two across it 1.07 each on average. These counts move charge from anions to cations, so they compare only between sites with like neighbours, and to about 0.03 electron. In our tests an imbalance of under 0.2 electron followed the gradient poorly. In a few test crystals an s electron was worth about +3.6 mm/s of shift, and a p electron −0.4."]}, "run_times": {"this_property": ["r²SCAN single point with electric field gradients, 2 runs (16 atoms, spin-polarised): 57 s (200 k-points) and 2.2 min (432 k-points) on 16 vCPUs.", "r²SCAN single point (16 atoms, 200 k-points, spin-polarised): 78 s on 16 vCPUs (Intel Xeon).", "Together these used 71 vCPU-minutes."]}}